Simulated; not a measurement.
{"formula": "Ba4PtAu", "space_group": "P4/mmm", "property": "plasma frequency and Fermi velocity", "method": {"name": "r²SCAN", "program": "The DFT code and BoltzTraP2 26.3.1", "known_error": "In our tests on 28 metals, its plasma frequencies missed the measured ones by 13% in the median and were mostly too high, most of all in the magnets Fe and FeSn, at 1.7 and 2.6 times the measured."}, "notes": ["BoltzTraP2 interpolated the bands from 1443 irreducible k-points. The sums over the Fermi surface are at 300 K, without spin–orbit coupling. The plasma frequency is Drude's, unscreened. All electrons are taken to have one mean free path λ, which isn't calculated. Correlations that make electrons heavier are left out."], "values": {"plasma_frequency_eV": 2.8, "rms_fermi_velocity_1e5_m_per_s": 4.59, "resistivity_times_mean_free_path_1e-16_ohm_m2": 29.8, "lowest_plasma_frequency_eV": 2.77, "highest_plasma_frequency_eV": 2.86, "resistivity_times_mean_free_path_along_best_axis_1e-16_ohm_m2": 29.7, "resistivity_times_mean_free_path_along_worst_axis_1e-16_ohm_m2": 30.1}, "structure": {"cell": {"a": 5.503, "c": 7.798}, "sites": [["Ba", "4i", 0, 0.5, 0.2415], ["Pt", "1a", 0, 0, 0], ["Au", "1d", 0.5, 0.5, 0.5]], "relaxed_in": "r²SCAN", "starting_structure": "a calculated one from the Alexandria database"}, "ground_state": {"method": "r²SCAN", "program": "dft", "energy_above_hull_meV_per_atom": 36, "magnetic_order": "none"}, "notes_on_the_results": {"notes": ["The plasma frequency is 2.77 eV in the ab plane and 2.86 along c, with a root mean square of 2.80. On their own k-mesh, these sums have 0.56 states per eV and atom at the Fermi level.", "The resistivity times λ is 29.7 × 10⁻¹⁶ Ω m² in the ab plane and 30.1 along c, with a harmonic mean of 29.8."]}, "run_times": {"this_property": ["r²SCAN single point with band energies, 2 runs (6 atoms, 245 k-points): 13 s (bands at 40 k-points) and 24 s (bands at 100 k-points) on 4 vCPUs (Intel Xeon).", "r²SCAN single point with band energies, 7 runs (6 atoms, 245 k-points): from 7 s (bands at 320 k-points) to 35 s (bands at 1,443 k-points) on 16 vCPUs, summing to 2.1 min.", "BoltzTraP2, band interpolation and Boltzmann transport, 5 runs (6 atoms, 6 bands): from 4 s (40 irreducible k-points) to 18 s (1,443 irreducible k-points) on 4 vCPUs (AMD EPYC), summing to 36 s.", "Together these used 39 vCPU-minutes."]}}